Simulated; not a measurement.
{"material": "amorphous In₀.₆Zn₀.₄O₁.₃ on GaN", "family": "amorphous insulators on GaN and silicon carbide", "design": {"channel": "GaN", "host": "In", "guest": "Zn", "share": 0.4, "nitrogen": 0}, "what": "one cell of amorphous In₀.₆Zn₀.₄O₁.₃", "formula": "In32Zn21O69", "method": "Quenched from the melt with the learned potential PET-MAD, which also gave the vibrations, and relaxed with its cell in r²SCAN (our DFT code). The gap with vibrations is from one snapshot, so its difference from the gap at rest is noisy. A gap is at Γ. It passes over one filled level for every 20 anions, and up to as many empty ones that are spread over fewer than ten atoms. The optical permittivity is from r²SCAN in VASP.", "check_against_measurements": {"summary": "Barriers for holes were compared with 18 photoemission values from three groups, mostly of simple oxides on GaN. A change of insulator within one group's values was 0.63 eV off, against 1.03 eV for predicting no change, but among the metal oxides alone it was hardly better than predicting no change. Barriers for electrons failed the same check (1.6 eV off, no better than no change), and oxynitrides, the interface's own dipole and the other properties are unchecked.", "properties": {"barrier for holes": {"bar": "missed, with an error in a change of 0.63 eV, where 0.5 was allowed and predicting no change gives 1.03", "least_change_taken_as_resolved": "0.65 eV"}}, "failed": {"barrier for electrons": "an error in a change of 1.63 eV, against a bar of 0.50 and 1.60 for predicting no change"}}, "known_limit": "Against 12 measured cases on GaN and SiC, ten of this method's conduction edges were within about 0.8 eV, as often high as low. MgO's was about 3 eV too low, and that of an oxide of Al and Ti 1.5 eV too high. So a change in the barrier for electrons between insulators was no better than predicting none.", "caveats": ["By our own rule, a cell is partly crystallised if its cations' strongest Bragg peak is over half a perfect crystal's. Glassy ones have 0.15 to 0.4 of it, and some lie between.", "The hybrid's gaps of these glasses can miss those of real films by about 2 eV either way. Silica's is 9.9 eV against a measured 8.9 (Afanas'ev and Stesmans, 2000), and MgO's barriers on GaN are 2.3 eV for holes and 0.1 for electrons, against a measured 1.2 and 2.8 (Supardan and colleagues, 2019)."], "quench_ps": 14.7, "partly_crystallised": false, "density_g_cm3": 6.159, "optical_permittivity_zz": 4.479, "gap_ev": {"r2scan": 1.074, "hse06": 2.127, "dielectric_dependent_pbe0": 2.599, "dielectric_dependent_pbe0_with_vibrations": 2.42}, "cations": {"In": {"anions_around": 5.25, "median_bond_angstrom": 2.146}, "Zn": {"anions_around": 4.143, "median_bond_angstrom": 1.985}}, "largest_force_left_ev_angstrom": 0.059, "structure_from_learned_potential": {"lattice_angstrom": [[11.844, 0.0, 0.0], [0.0, 11.844, 0.0], [0.0, 0.0, 11.844]], "sites_fractional": [["In", 0.3619, 0.6043, 0.5153], ["In", 0.8411, 0.5388, 0.3821], ["O", 0.0427, 0.7425, 0.2302], ["In", 0.0113, 0.3013, 0.7553], ["O", 0.5057, 0.8036, 0.3185], ["O", 0.8416, 0.3684, 0.7724], ["O", 0.6861, 0.5348, 0.9925], ["Zn", 0.0139, 0.5807, 0.6343], ["Zn", 0.2634, 0.3516, 0.4485], ["O", 0.9361, 0.241, 0.3029], ["In", 0.5992, 0.1916, 0.1208], ["O", 0.9542, 0.9632, 0.2532], ["In", 0.4473, 0.8597, 0.9057], ["O", 0.289, 0.5312, 0.8113], ["O", 0.1712, 0.9422, 0.171], ["O", 0.4994, 0.067, 0.2104], ["In", 0.5964, 0.1109, 0.8311], ["Zn", 0.2939, 0.5619, 0.2586], ["O", 0.8256, 0.2285, 0.5404], ["Zn", 0.2125, 0.7908, 0.1223], ["O", 0.9624, 0.1072, 0.0791], ["O", 0.4646, 0.1148, 0.7016], ["O", 0.1156, 0.3444, 0.8912], ["O", 0.524, 0.2626, 0.4102], ["Zn", 0.7941, 0.0535, 0.5692], ["Zn", 0.4316, 0.6235, 0.7868], ["O", 0.1274, 0.6982, 0.0073], ["O", 0.3255, 0.4096, 0.3041], ["In", 0.609, 0.4984, 0.5444], ["O", 0.3657, 0.2894, 0.8009], ["O", 0.1281, 0.2999, 0.1598], ["In", 0.0769, 0.2236, 0.0092], ["In", 0.7363, 0.8995, 0.0365], ["Zn", 0.4901, 0.3966, 0.317], ["O", 0.8916, 0.8167, 0.0704], ["In", 0.8276, 0.4476, 0.9259], ["O", 0.5623, 0.5972, 0.1849], ["O", 0.2398, 0.1337, 0.9966], ["In", 0.4773, 0.7531, 0.1493], ["In", 0.5726, 0.7605, 0.6158], ["O", 0.2192, 0.0408, 0.7411], ["O", 0.9075, 0.4836, 0.2204], ["O", 0.72, 0.8749, 0.2214], ["In", 0.2013, 0.0684, 0.5622], ["O", 0.7373, 0.0694, 0.1042], ["In", 0.0201, 0.9424, 0.0714], ["O", 0.8923, 0.9574, 0.6624], ["Zn", 0.7387, 0.2847, 0.6785], ["O", 0.9795, 0.5734, 0.4724], ["O", 0.7361, 0.0047, 0.8859], ["O", 0.595, 0.3544, 0.6396], ["O", 0.4944, 0.5946, 0.6427], ["Zn", 0.764, 0.8969, 0.758], ["In", 0.6089, 0.9607, 0.3189], ["O", 0.5478, 0.7646, 0.7924], ["In", 0.5046, 0.481, 0.0535], ["O", 0.1237, 0.9049, 0.6136], ["O", 0.6515, 0.2286, 0.9507], ["O", 0.3234, 0.4418, 0.0375], ["In", 0.2788, 0.6169, 0.9655], ["In", 0.1025, 0.6659, 0.3888], ["In", 0.2384, 0.7913, 0.6774], ["O", 0.5002, 0.0018, 0.4515], ["In", 0.1047, 0.935, 0.3463], ["O", 0.1964, 0.6377, 0.5941], ["Zn", 0.8528, 0.3343, 0.1839], ["In", 0.9536, 0.7423, 0.8901], ["O", 0.929, 0.5821, 0.9725], ["O", 0.664, 0.908, 0.6226], ["Zn", 0.975, 0.8285, 0.5936], ["O", 0.9884, 0.7147, 0.7147], ["O", 0.9699, 0.1556, 0.8553], ["O", 0.322, 0.666, 0.1385], ["O", 0.3637, 0.8733, 0.0683], ["O", 0.5028, 0.3387, 0.1547], ["O", 0.2939, 0.1683, 0.2415], ["O", 0.2791, 0.6864, 0.3766], ["O", 0.8807, 0.3139, 0.0248], ["O", 0.4674, 0.6161, 0.9494], ["O", 0.1298, 0.542, 0.2484], ["Zn", 0.2961, 0.3286, 0.1598], ["In", 0.7001, 0.2488, 0.4121], ["O", 0.3942, 0.7873, 0.572], ["Zn", 0.56, 0.0332, 0.5989], ["Zn", 0.6423, 0.6874, 0.9093], ["Zn", 0.7235, 0.5951, 0.1382], ["O", 0.461, 0.0351, 0.9233], ["O", 0.7409, 0.0659, 0.3973], ["Zn", 0.3781, 0.849, 0.4196], ["Zn", 0.214, 0.4831, 0.6771], ["O", 0.7211, 0.2531, 0.2351], ["O", 0.7239, 0.4252, 0.4289], ["O", 0.2686, 0.967, 0.4128], ["O", 0.7786, 0.7717, 0.8647], ["O", 0.0567, 0.1706, 0.6355], ["O", 0.6899, 0.1277, 0.6809], ["O", 0.0648, 0.43, 0.6523], ["O", 0.029, 0.9059, 0.897], ["Zn", 0.2731, 0.3825, 0.8905], ["In", 0.0379, 0.0185, 0.7583], ["In", 0.0219, 0.603, 0.1204], ["O", 0.1121, 0.332, 0.4071], ["O", 0.3166, 0.1994, 0.515], ["Zn", 0.1334, 0.1948, 0.2901], ["O", 0.4965, 0.5376, 0.4082], ["In", 0.989, 0.2351, 0.4826], ["O", 0.3327, 0.4292, 0.5727], ["In", 0.877, 0.8054, 0.2655], ["In", 0.8467, 0.0991, 0.2436], ["In", 0.4063, 0.1297, 0.3728], ["In", 0.3278, 0.1249, 0.8406], ["O", 0.314, 0.7636, 0.8329], ["O", 0.7693, 0.6599, 0.2774], ["O", 0.6756, 0.6618, 0.5032], ["O", 0.5867, 0.8082, 0.0205], ["O", 0.9971, 0.8135, 0.4315], ["In", 0.4322, 0.2842, 0.636], ["Zn", 0.055, 0.4015, 0.2715], ["O", 0.0874, 0.0972, 0.4161], ["In", 0.3274, 0.0396, 0.1193], ["In", 0.8231, 0.1519, 0.9606], ["Zn", 0.5999, 0.6627, 0.3503]]}, "structure_after_r2scan": {"lattice_angstrom": [[11.825, -0.026, 0.015], [-0.026, 12.003, -0.06], [0.015, -0.06, 11.684]], "sites_fractional": [["In", 0.3622, 0.6027, 0.5147], ["In", 0.8366, 0.5436, 0.3838], ["O", 0.0496, 0.743, 0.2278], ["In", 0.0101, 0.3023, 0.7548], ["O", 0.5083, 0.8025, 0.3185], ["O", 0.8411, 0.3672, 0.7743], ["O", 0.6803, 0.5348, 0.9869], ["Zn", 0.0141, 0.5825, 0.6372], ["Zn", 0.2645, 0.3504, 0.4492], ["O", 0.9367, 0.2374, 0.304], ["In", 0.5987, 0.1923, 0.1216], ["O", 0.9558, 0.9646, 0.2543], ["In", 0.4475, 0.8593, 0.9069], ["O", 0.2894, 0.5305, 0.8116], ["O", 0.1714, 0.9426, 0.1699], ["O", 0.5002, 0.0666, 0.2094], ["In", 0.5945, 0.1076, 0.8313], ["Zn", 0.2933, 0.5593, 0.2572], ["O", 0.8272, 0.2278, 0.5429], ["Zn", 0.2036, 0.7874, 0.1292], ["O", 0.9621, 0.1092, 0.0804], ["O", 0.4624, 0.113, 0.701], ["O", 0.117, 0.343, 0.8914], ["O", 0.5236, 0.2622, 0.4123], ["Zn", 0.7937, 0.0533, 0.5687], ["Zn", 0.4312, 0.6259, 0.7876], ["O", 0.1218, 0.6948, 0.0035], ["O", 0.3256, 0.4098, 0.3038], ["In", 0.6088, 0.4971, 0.5454], ["O", 0.3673, 0.2874, 0.8022], ["O", 0.1288, 0.3008, 0.1607], ["In", 0.0766, 0.2239, 0.0094], ["In", 0.7373, 0.9003, 0.0354], ["Zn", 0.49, 0.3942, 0.3174], ["O", 0.8948, 0.8212, 0.0691], ["In", 0.8245, 0.4456, 0.9294], ["O", 0.5621, 0.6001, 0.184], ["O", 0.236, 0.13, 0.9956], ["In", 0.4731, 0.7511, 0.1482], ["In", 0.5739, 0.759, 0.614], ["O", 0.218, 0.0389, 0.7401], ["O", 0.9102, 0.4801, 0.2257], ["O", 0.7255, 0.8781, 0.223], ["In", 0.2041, 0.0681, 0.561], ["O", 0.7362, 0.0694, 0.1043], ["In", 0.0216, 0.948, 0.0696], ["O", 0.8934, 0.9586, 0.66], ["Zn", 0.7374, 0.2834, 0.6808], ["O", 0.9762, 0.5801, 0.4742], ["O", 0.7349, 0.0045, 0.8839], ["O", 0.5952, 0.355, 0.6413], ["O", 0.4962, 0.5958, 0.6429], ["Zn", 0.7651, 0.8962, 0.756], ["In", 0.609, 0.9598, 0.3172], ["O", 0.5496, 0.7668, 0.7923], ["In", 0.5037, 0.4832, 0.0528], ["O", 0.1266, 0.903, 0.605], ["O", 0.6511, 0.2263, 0.9498], ["O", 0.3239, 0.4435, 0.0389], ["In", 0.2764, 0.6188, 0.965], ["In", 0.1041, 0.6667, 0.3918], ["In", 0.2366, 0.7908, 0.6752], ["O", 0.499, 0.0014, 0.45], ["In", 0.1057, 0.9354, 0.3479], ["O", 0.1956, 0.6358, 0.5929], ["Zn", 0.8529, 0.3332, 0.189], ["In", 0.9556, 0.7435, 0.8945], ["O", 0.9185, 0.5842, 0.9784], ["O", 0.6638, 0.9062, 0.6197], ["Zn", 0.9752, 0.8285, 0.594], ["O", 0.9916, 0.7176, 0.7168], ["O", 0.968, 0.1576, 0.8544], ["O", 0.3157, 0.667, 0.1388], ["O", 0.3629, 0.871, 0.0694], ["O", 0.5045, 0.3402, 0.1525], ["O", 0.2958, 0.1684, 0.2381], ["O", 0.2805, 0.6847, 0.3763], ["O", 0.8791, 0.3137, 0.0265], ["O", 0.4639, 0.6206, 0.9529], ["O", 0.1287, 0.5421, 0.2509], ["Zn", 0.2968, 0.328, 0.1583], ["In", 0.7002, 0.249, 0.416], ["O", 0.3954, 0.7842, 0.5711], ["Zn", 0.5605, 0.0313, 0.5981], ["Zn", 0.6439, 0.6897, 0.9075], ["Zn", 0.7219, 0.6038, 0.1306], ["O", 0.4579, 0.0336, 0.9255], ["O", 0.7389, 0.0668, 0.3992], ["Zn", 0.3802, 0.8503, 0.42], ["Zn", 0.2132, 0.4822, 0.6764], ["O", 0.7204, 0.2519, 0.2375], ["O", 0.7267, 0.4238, 0.4324], ["O", 0.272, 0.9676, 0.4089], ["O", 0.7806, 0.7743, 0.8649], ["O", 0.0594, 0.1717, 0.6367], ["O", 0.6868, 0.1277, 0.6786], ["O", 0.062, 0.4337, 0.6562], ["O", 0.0292, 0.9085, 0.8941], ["Zn", 0.2747, 0.3834, 0.8898], ["In", 0.0369, 0.0215, 0.7572], ["In", 0.0201, 0.5993, 0.1225], ["O", 0.1127, 0.3309, 0.4096], ["O", 0.3174, 0.1995, 0.5147], ["Zn", 0.135, 0.1939, 0.2876], ["O", 0.4974, 0.5356, 0.408], ["In", 0.9901, 0.2319, 0.482], ["O", 0.3351, 0.4291, 0.5739], ["In", 0.8814, 0.807, 0.265], ["In", 0.8463, 0.0973, 0.2451], ["In", 0.4073, 0.1287, 0.3709], ["In", 0.3271, 0.1246, 0.8397], ["O", 0.3143, 0.7627, 0.8307], ["O", 0.7746, 0.6622, 0.2714], ["O", 0.6793, 0.6579, 0.5012], ["O", 0.588, 0.808, 0.0225], ["O", 0.9954, 0.8136, 0.429], ["In", 0.4336, 0.283, 0.6351], ["Zn", 0.0559, 0.4016, 0.275], ["O", 0.0909, 0.0972, 0.4152], ["In", 0.3266, 0.0365, 0.1166], ["In", 0.822, 0.1523, 0.9611], ["Zn", 0.5987, 0.6611, 0.3486]]}, "run_times": ["r²SCAN and HSE06 on the channel's crystal in our DFT code (4 atoms): 11 s on 16 vCPUs (Intel Xeon).", "melt, quench and vibrations of the glass with PET-MAD, 6 runs (122 atoms): 1,154 to 4,194 s each on 4 vCPUs (AMD EPYC, Intel Xeon).", "r²SCAN relaxation of the glass in our DFT code, 6 runs (122 atoms): 116 to 1,095 s each on 16 vCPUs (AMD EPYC, Intel Xeon).", "levels of the glass in our DFT code, once with HSE06 and twice with dielectric-dependent PBE0, 6 runs (122 atoms): 378 to 1,961 s each on 16 vCPUs (AMD EPYC, Intel Xeon).", "melt and quench of the insulator on the channel with PET-MAD, 10 runs (308 atoms): 1,093 to 2,309 s each on 16 vCPUs (AMD EPYC, Intel Xeon).", "r²SCAN relaxation of the stack in our DFT code, 10 runs (398 atoms): 388 to 979 s each on 16 vCPUs (AMD EPYC, Intel Xeon)."]}